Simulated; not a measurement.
{"formula": "CsNa2BiCl6", "space_group": "R3", "property": "refractive index and optical absorption", "method": {"name": "r²SCAN with spin–orbit coupling, by independent particles, with the shift that would give HSE06's gap without the coupling, and without excitons, local fields or phonons", "program": "dft", "known_error": "In our tests it missed 15 measured gaps of compounds of Tl, Pb or Bi by 0.4 eV on average, mostly too low, and eight refractive indices were 4% too high."}, "notes": ["Each transition is smeared by 0.1 eV, which limits how well an onset is placed.", "The remaining notes are on the crystal's structure and ground state.", "Without spin–orbit coupling, the gap in r²SCAN+rVV10 of a compound of Pb, Bi or Po can be far wider than the real one, as it is in PbTe and Bi₂Te₃.", "With spin–orbit coupling a gap in r²SCAN+rVV10 is usually too narrow, so it needn't be nearer the real one than the gap without."], "structure": {"cell": {"a": 7.216, "c": 19.384}, "sites": [["Cs", "3a", 0, 0, 0], ["Na", "3a", 0, 0, 0.2176], ["Na", "3a", 0, 0, 0.7406], ["Bi", "3a", 0, 0, 0.5447], ["Cl", "9b", -0.0085, 0.3269, 0.1438], ["Cl", "9b", 0.1303, 0.7821, 0.3031]], "relaxed_in": "r²SCAN+rVV10", "starting_structure": "a calculated one from the Alexandria database"}, "values": {"refractive_index_at_long_wavelengths": 1.82, "electronic_permittivity": 3.31, "refractive_index_at_589_nm": 1.88, "refractive_index_at_589_nm_by_polarisation": {"across c": 1.89, "along c": 1.87}, "birefringence_at_long_wavelengths": 0.01, "birefringence_at_589_nm": 0.013, "abbe_number": 17, "onset_of_direct_absorption_at_1_per_μm_eV": 3.96, "onset_above_band_gap_eV": 0.03, "onset_of_direct_absorption_at_10_per_μm_eV": 3.96, "direct_absorption_at_589_nm_per_μm": 0, "efficiency_of_an_ideal_solar_cell_0.5_μm_thick_by_direct_absorption_percent": 0.0}, "ground_state": {"method": "r²SCAN+rVV10", "program": "dft", "energy_above_hull_meV_per_atom": 35, "magnetic_order": "none"}, "notes_on_the_results": {"notes": ["Every transition is moved up by 0.56 eV, which without the coupling would make the least direct gap 5.18 eV, as in HSE06. The coupling narrows r²SCAN's least direct gap by 1.22 eV, to 3.40 eV, which the shift makes 3.96 eV. It narrows r²SCAN's band gap by 1.08 eV, and the same change turns the 5.02 eV in HSE06 into 3.94 eV.", "Up to 11 eV, the mean ε₂, smoothed by 0.1 eV, has peaks of 3.8 at 4.1 eV, 2.9 at 5.3 eV, 3.2 at 5.9 eV and 3.8 at 7.2 eV.", "Without the coupling, by the same functional and shift, absorption would reach 1 per μm at 5.18 eV, which is 0.16 eV above its band gap of 5.02 eV; the index at 589 nm would be 1.84; the Abbe number would be 24.2; a film's efficiency would be 0.0%."]}, "run_times": {"this_property": ["r²SCAN single point, 2 runs (10 atoms): 5 s (50 k-points) and 8 s (5×5×5 k-mesh) on 4 vCPUs (AMD EPYC).", "r²SCAN single point with band energies, 3 runs (10 atoms, 50 k-points): from 10 s (bands at 33 k-points) to 31 s (bands at 42 k-points) on 4 vCPUs, summing to 57 s.", "HSE06 single point with band energies (10 atoms, 25 k-points, bands at 6 k-points): 32 s on 16 vCPUs (Intel Xeon).", "r²SCAN+SOC single point with band energies (10 atoms, 50 k-points, with a search for the band edges over many further k-points): 17 s on 16 vCPUs (Intel Xeon).", "r²SCAN+SOC single point with independent-particle optics (10 atoms, 4×4×4 k-mesh, 12×12×12 k-mesh for the optics, 188 bands): 4.1 min on 16 vCPUs (Intel Xeon).", "r²SCAN single point with independent-particle optics (10 atoms, 4×4×4 k-mesh, 12×12×12 k-mesh for the optics, 94 bands): 76 s on 16 vCPUs (Intel Xeon).", "r²SCAN single point with independent-particle optics (10 atoms, 4×4×4 k-mesh, 94 bands, k·p interpolation between the k-points): 13 s on 4 vCPUs (AMD EPYC).", "Together these used 1.7 vCPU-hours."]}}